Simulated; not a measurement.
{"material": "amorphous Hf₀.₇Al₀.₃O₁.₃₅N₀.₃₄ on Si", "family": "amorphous insulators on silicon, germanium and other cubic channels", "design": {"channel": "Si", "host": "Hf", "guest": "Al", "share": 0.3, "nitrogen": 0.2}, "what": "one cell of amorphous Hf₀.₇Al₀.₃O₁.₃₅N₀.₃₄", "formula": "Al12Hf28N14O53", "method": "Quenched from the melt with the learned potential PET-MAD, which also gave the vibrations, and relaxed with its cell in r²SCAN (our DFT code). The gap with vibrations is from one snapshot, so its difference from the gap at rest is noisy. A gap is at Γ. It passes over one filled level for every 20 anions, and up to as many empty ones that are spread over fewer than ten atoms. The optical permittivity is from r²SCAN in VASP.", "check_against_measurements": {"summary": "This method failed its check, against internal photoemission from one group on 12 channels and photoemission from seven groups on silicon. Between channels, a change in the insulator's conduction edge over the channel's valence edge was 0.68 eV off (root mean square), where 0.5 was allowed and predicting no change gives 0.70. A change of insulator was 0.69 eV off for electrons, against 0.64, and 0.87 for holes, against 0.92. Without silica, both were about twice as far off as predicting no change. Against internal photoemission, the conduction edges of insulators other than silica lay 0.5 eV too low on silicon, on average, and 0.5 eV too high on germanium. Barriers for holes were 0.7 eV too high on average, and Al₂O₃'s and HfO₂'s on silicon 0.9 to 2.3 eV too high. Nine of the alloy channels weren't compared, SiGe among them. The channel's gap, which the barrier for electrons subtracts, is unchecked, as are the density, the permittivity and the bonds.", "properties": {}}, "caveats": ["By our own rule, a cell is partly crystallised if its cations' strongest Bragg peak is over half a perfect crystal's. Glassy ones have 0.15 to 0.4 of it, and some lie between.", "The hybrid's gaps of these glasses can miss those of real films by about 2 eV either way. Silica's is 9.9 eV against a measured 8.9 (Afanas'ev and Stesmans, 2000)."], "quench_ps": 13.8, "partly_crystallised": false, "density_g_cm3": 7.903, "optical_permittivity_zz": 4.277, "gap_ev": {"r2scan": 3.622, "hse06": 4.5, "dielectric_dependent_pbe0": 5.116, "dielectric_dependent_pbe0_with_vibrations": 4.877}, "cations": {"Al": {"anions_around": 4.5, "median_bond_angstrom": 1.82}, "Hf": {"anions_around": 6.214, "median_bond_angstrom": 2.122}}, "largest_force_left_ev_angstrom": 0.044, "structure_from_learned_potential": {"lattice_angstrom": [[11.007, 0.0, 0.0], [0.0, 11.007, 0.0], [0.0, 0.0, 11.007]], "sites_fractional": [["Hf", 0.2669, 0.1707, 0.0777], ["Al", 0.4956, 0.0402, 0.7308], ["Hf", 0.9809, 0.8484, 0.3195], ["O", 0.6984, 0.0888, 0.4334], ["Al", 0.7533, 0.2936, 0.8608], ["O", 0.4135, 0.8076, 0.0432], ["Al", 0.5385, 0.2264, 0.2031], ["Hf", 0.8775, 0.3496, 0.6365], ["O", 0.5718, 0.6101, 0.4258], ["N", 0.5311, 0.131, 0.5968], ["O", 0.1189, 0.1988, 0.4273], ["Hf", 0.1976, 0.5824, 0.3424], ["Hf", 0.6632, 0.0961, 0.0211], ["O", 0.1917, 0.5246, 0.1499], ["O", 0.943, 0.3572, 0.8268], ["O", 0.6633, 0.8976, 0.0519], ["O", 0.3734, 0.5512, 0.2971], ["N", 0.7484, 0.5021, 0.696], ["Al", 0.4614, 0.2951, 0.6063], ["Hf", 0.7664, 0.9003, 0.5591], ["Al", 0.092, 0.3041, 0.7871], ["Hf", 0.2449, 0.8929, 0.5642], ["O", 0.5314, 0.5829, 0.654], ["O", 0.0646, 0.964, 0.8815], ["Hf", 0.727, 0.6922, 0.3328], ["N", 0.0903, 0.4246, 0.3508], ["O", 0.3681, 0.9234, 0.7296], ["Al", 0.5413, 0.8348, 0.1339], ["Hf", 0.1642, 0.6074, 0.7069], ["O", 0.8727, 0.0262, 0.1235], ["O", 0.326, 0.6724, 0.7884], ["Hf", 0.6011, 0.5208, 0.8199], ["N", 0.7015, 0.2012, 0.1771], ["N", 0.8313, 0.8006, 0.2279], ["O", 0.2675, 0.0009, 0.0016], ["O", 0.8673, 0.7726, 0.473], ["Hf", 0.2324, 0.0289, 0.8221], ["O", 0.8261, 0.1772, 0.9419], ["Hf", 0.9018, 0.4483, 0.3812], ["Hf", 0.4626, 0.7484, 0.6805], ["O", 0.0368, 0.6629, 0.2898], ["O", 0.7858, 0.5299, 0.2468], ["O", 0.9334, 0.0274, 0.3659], ["N", 0.084, 0.2046, 0.0938], ["Hf", 0.8702, 0.6268, 0.6284], ["Hf", 0.0279, 0.0761, 0.5292], ["O", 0.1488, 0.1859, 0.8708], ["O", 0.5934, 0.3564, 0.5295], ["N", 0.7461, 0.4513, 0.9439], ["O", 0.6085, 0.2492, 0.9244], ["Hf", 0.9744, 0.8092, 0.8262], ["O", 0.9272, 0.7459, 0.0006], ["O", 0.9886, 0.4978, 0.046], ["O", 0.1796, 0.4226, 0.7309], ["O", 0.6348, 0.8548, 0.4256], ["O", 0.1254, 0.7917, 0.6914], ["O", 0.1637, 0.0393, 0.6512], ["N", 0.5492, 0.3904, 0.1745], ["O", 0.2869, 0.3003, 0.2191], ["O", 0.4578, 0.8993, 0.2604], ["Hf", 0.1495, 0.3717, 0.5305], ["O", 0.2084, 0.5681, 0.5297], ["O", 0.487, 0.3716, 0.7597], ["Hf", 0.4473, 0.7163, 0.351], ["Hf", 0.978, 0.0916, 0.9916], ["Hf", 0.8272, 0.1628, 0.308], ["N", 0.9899, 0.6159, 0.795], ["O", 0.0981, 0.9084, 0.463], ["O", 0.3508, 0.3183, 0.9936], ["O", 0.4882, 0.124, 0.0862], ["O", 0.2673, 0.7547, 0.2886], ["O", 0.263, 0.0586, 0.2282], ["Al", 0.8327, 0.8702, 0.0799], ["Hf", 0.2736, 0.8906, 0.1584], ["Hf", 0.6873, 0.858, 0.839], ["Hf", 0.0759, 0.3726, 0.1679], ["O", 0.6002, 0.8861, 0.6682], ["N", 0.8211, 0.7979, 0.7142], ["O", 0.8987, 0.3281, 0.2259], ["O", 0.8394, 0.9273, 0.9168], ["N", 0.9803, 0.4887, 0.5638], ["N", 0.8333, 0.2866, 0.4631], ["O", 0.3352, 0.0235, 0.466], ["O", 0.2014, 0.7222, 0.0], ["O", 0.5985, 0.0167, 0.855], ["Hf", 0.386, 0.4544, 0.1315], ["Al", 0.6773, 0.2113, 0.5499], ["Al", 0.3512, 0.688, 0.9518], ["Hf", 0.0634, 0.6703, 0.1001], ["N", 0.3223, 0.3082, 0.5193], ["O", 0.0875, 0.8618, 0.1667], ["O", 0.7772, 0.5619, 0.4707], ["O", 0.8745, 0.0318, 0.6114], ["N", 0.3889, 0.781, 0.5199], ["O", 0.3886, 0.1407, 0.8128], ["Al", 0.9102, 0.5018, 0.9016], ["Al", 0.4543, 0.2703, 0.8812], ["O", 0.7425, 0.2444, 0.7054], ["O", 0.0389, 0.2486, 0.6415], ["Al", 0.6299, 0.5136, 0.5411], ["Hf", 0.2955, 0.1864, 0.3775], ["Hf", 0.7259, 0.3986, 0.1329], ["Hf", 0.5195, 0.0094, 0.4312], ["O", 0.434, 0.5557, 0.9857], ["O", 0.5833, 0.7057, 0.2134], ["O", 0.4815, 0.1614, 0.336], ["O", 0.5851, 0.7066, 0.8495]]}, "structure_after_r2scan": {"lattice_angstrom": [[11.075, -0.115, 0.12], [-0.115, 10.959, -0.261], [0.12, -0.261, 11.028]], "sites_fractional": [["Hf", 0.2813, 0.164, 0.0891], ["Al", 0.4943, 0.0383, 0.7326], ["Hf", 0.9781, 0.8513, 0.3201], ["O", 0.7034, 0.0819, 0.4347], ["Al", 0.7525, 0.292, 0.8614], ["O", 0.4199, 0.8069, 0.0439], ["Al", 0.5246, 0.2378, 0.2132], ["Hf", 0.8756, 0.3524, 0.6356], ["O", 0.5677, 0.6022, 0.4157], ["N", 0.5319, 0.1289, 0.6003], ["O", 0.1275, 0.1956, 0.4244], ["Hf", 0.1912, 0.5829, 0.338], ["Hf", 0.6524, 0.1013, 0.0256], ["O", 0.1918, 0.5177, 0.147], ["O", 0.9396, 0.3596, 0.8216], ["O", 0.664, 0.9036, 0.056], ["O", 0.3675, 0.5501, 0.2979], ["N", 0.7536, 0.5034, 0.6985], ["Al", 0.4612, 0.2917, 0.6101], ["Hf", 0.7648, 0.901, 0.5609], ["Al", 0.0873, 0.3062, 0.78], ["Hf", 0.2436, 0.8894, 0.561], ["O", 0.5388, 0.5849, 0.6521], ["O", 0.0651, 0.966, 0.8881], ["Hf", 0.7262, 0.6901, 0.3281], ["N", 0.0883, 0.4188, 0.3433], ["O", 0.3655, 0.9238, 0.7261], ["Al", 0.5453, 0.8321, 0.1365], ["Hf", 0.1626, 0.6103, 0.7047], ["O", 0.8824, 0.0362, 0.1298], ["O", 0.3247, 0.6717, 0.7912], ["Hf", 0.6049, 0.5232, 0.819], ["N", 0.6908, 0.2016, 0.1853], ["N", 0.828, 0.8062, 0.2268], ["O", 0.2692, 0.9995, 0.9985], ["O", 0.8635, 0.7754, 0.4674], ["Hf", 0.2288, 0.0329, 0.8206], ["O", 0.8244, 0.1877, 0.9525], ["Hf", 0.8989, 0.4461, 0.3813], ["Hf", 0.4597, 0.7469, 0.6799], ["O", 0.0342, 0.6621, 0.2859], ["O", 0.7901, 0.5282, 0.2444], ["O", 0.9373, 0.0305, 0.367], ["N", 0.098, 0.2081, 0.096], ["Hf", 0.8661, 0.6277, 0.6264], ["Hf", 0.0315, 0.0762, 0.5271], ["O", 0.1322, 0.1871, 0.8608], ["O", 0.5922, 0.3528, 0.5299], ["N", 0.7434, 0.4544, 0.9403], ["O", 0.6063, 0.2496, 0.9265], ["Hf", 0.9717, 0.8132, 0.8261], ["O", 0.9313, 0.7548, 0.0018], ["O", 0.9833, 0.5012, 0.0387], ["O", 0.1731, 0.4279, 0.7271], ["O", 0.6304, 0.8471, 0.43], ["O", 0.1261, 0.7946, 0.6931], ["O", 0.164, 0.0396, 0.6498], ["N", 0.5549, 0.3987, 0.1716], ["O", 0.3386, 0.2851, 0.2311], ["O", 0.4642, 0.8984, 0.265], ["Hf", 0.1513, 0.3703, 0.5238], ["O", 0.2016, 0.5669, 0.5248], ["O", 0.4889, 0.3725, 0.7633], ["Hf", 0.4475, 0.714, 0.3522], ["Hf", 0.9803, 0.1022, 0.9904], ["Hf", 0.8249, 0.1579, 0.3013], ["N", 0.989, 0.6209, 0.7946], ["O", 0.0972, 0.9039, 0.4626], ["O", 0.3506, 0.3164, 0.9986], ["O", 0.4821, 0.1269, 0.0906], ["O", 0.2702, 0.7552, 0.2872], ["O", 0.2647, 0.0511, 0.232], ["Al", 0.8339, 0.8786, 0.0821], ["Hf", 0.2736, 0.8825, 0.1544], ["Hf", 0.685, 0.8607, 0.8416], ["Hf", 0.0636, 0.3767, 0.1576], ["O", 0.5992, 0.8831, 0.6715], ["N", 0.8197, 0.8013, 0.7135], ["O", 0.8938, 0.3231, 0.2202], ["O", 0.8384, 0.9324, 0.9207], ["N", 0.9758, 0.4894, 0.5574], ["N", 0.8294, 0.2879, 0.4596], ["O", 0.3407, 0.0162, 0.4677], ["O", 0.21, 0.721, 0.0116], ["O", 0.5923, 0.0158, 0.8581], ["Hf", 0.3925, 0.4553, 0.1317], ["Al", 0.6769, 0.2104, 0.5492], ["Al", 0.3562, 0.6841, 0.9523], ["Hf", 0.0607, 0.6725, 0.0981], ["N", 0.3222, 0.3065, 0.5266], ["O", 0.0889, 0.8588, 0.1701], ["O", 0.7709, 0.5639, 0.4705], ["O", 0.8772, 0.033, 0.6111], ["N", 0.3811, 0.7663, 0.5243], ["O", 0.387, 0.1427, 0.8149], ["Al", 0.9053, 0.507, 0.8963], ["Al", 0.4549, 0.2743, 0.8833], ["O", 0.7407, 0.2446, 0.7042], ["O", 0.0367, 0.2512, 0.6331], ["Al", 0.623, 0.5121, 0.5296], ["Hf", 0.3052, 0.1769, 0.384], ["Hf", 0.7281, 0.3948, 0.128], ["Hf", 0.5246, 0.0066, 0.4294], ["O", 0.4353, 0.5534, 0.9851], ["O", 0.5848, 0.703, 0.2103], ["O", 0.4919, 0.1577, 0.3449], ["O", 0.5848, 0.7084, 0.8543]]}, "run_times": ["r²SCAN and HSE06 on the channel's crystal in our DFT code (8 atoms): 26 s on 16 vCPUs (Intel Xeon).", "melt, quench and vibrations of the glass with PET-MAD, 6 runs (107 atoms): 1,385 to 3,462 s each on 4 vCPUs (AMD EPYC, Intel Xeon).", "r²SCAN relaxation of the glass in our DFT code, 6 runs (107 atoms): 176 to 462 s each on 16 vCPUs (AMD EPYC, Intel Xeon).", "levels of the glass in our DFT code, once with HSE06 and twice with dielectric-dependent PBE0, 6 runs (107 atoms): 370 to 725 s each on 16 vCPUs (AMD EPYC, Intel Xeon).", "melt and quench of the insulator on the channel with PET-MAD, 10 runs (218 atoms): 1,037 to 1,689 s each on 16 vCPUs (AMD EPYC).", "r²SCAN relaxation of the stack in our DFT code, 10 runs (218 atoms): 164 to 442 s each on 16 vCPUs (Intel Xeon)."]}